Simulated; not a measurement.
{"formula": "La2SiO5", "space_group": "C2/c", "property": "point defect", "of": {"defect": "interstitial H"}, "method": {"name": "DD-RSH-CAM supercell at one k-point, with the atoms held where r²SCAN left them after a search in PBEsol, and corrected for its size", "program": "VASP 6.6.1, with our DFT code for the band gap and the permittivities, and pydefect 0.10.1 for the correction", "known_error": "Hydrogen's levels were 0.13 eV from measured ones on average in eight semiconductors, though in wide gaps it came out deep where a shallow state is also seen."}, "notes": ["Charges from +1 to −1 were calculated, in a supercell of 96 atoms whose images lie 11.1 Å apart. There, at one mean-value k-point, away from Γ, VASP relaxed eleven defect structures with PBEsol, and then, with r²SCAN, the best at each charge that the defect held. A relaxation stops, often at its first step in the second functional, once it is predicted to gain under 4 meV more in the first or 8 meV in the second, and that gain is counted. One that runs out of steps may have up to 50 meV left. The size correction (after Kumagai and Oba) uses a static permittivity of 13 to 22 by axis.", "VASP then ran DD-RSH-CAM on four of the defect's structures and on the perfect cell, with the atoms held. Those are the states that were stable in r²SCAN or might become so, and the hybrid hasn't tested any other charge. The valence-band top is the perfect cell's highest level, moved by r²SCAN's step from its k-point to the true top, and the gap of 7.9 eV is DD-RSH-CAM's by our DFT code. DD-RSH-CAM's share of exact exchange falls from 100% at short range to 29% at long range, which is the inverse of the crystal's electronic permittivity, and is half way between at 0.3 Å.", "Only its likeliest places were calculated, so a lower one may have been missed. Only the nearest neighbours are listed, so longer bonds may be left out.", "In our tests on nine oxides of Zn, Cd or main-group metals, DD-RSH-CAM's gap was always wider than the measured one, by 0.7 eV on average. So this gap may be too wide, and levels may lie nearer one edge or both than is given.", "The remaining notes are on the crystal's structure and ground state.", "The gap in r²SCAN is typically 20 to 30% too narrow, by our tests."], "caution": "Some of these results are doubtful; see the notes after them.", "structure": {"cell": {"a": 14.846, "b": 7.052, "c": 11.072, "beta": 121.6}, "sites": [["La", "8f", 0.0369, 0.2495, 0.4628], ["La", "8f", 0.1461, 0.1235, 0.8313], ["Si", "8f", 0.1787, 0.4153, 0.3126], ["O", "8f", 0.0167, 0.0891, 0.8947], ["O", "8f", 0.0964, 0.5143, 0.1589], ["O", "8f", 0.118, 0.2203, 0.3124], ["O", "8f", 0.1913, 0.4448, 0.9386], ["O", "8f", 0.2067, 0.13, 0.6649]], "relaxed_in": "r²SCAN", "starting_structure": "a calculated one from the Alexandria database"}, "values": {"host_band_gap_eV": 7.9, "stable_charges": [1, -1], "transition_levels": [{"charges": "+1/-1", "above_valence_band_eV": 5.31, "below_conduction_band_eV": 2.59}]}, "ground_state": {"method": "r²SCAN", "program": "our DFT code", "energy_above_hull_meV_per_atom": 23, "magnetic_order": "none"}, "notes_on_the_results": {"notes": ["As the Fermi level rises through the gap, the defect's charge goes from +1 to −1. (+1/−1) lies 5.31 eV above the valence-band top and 2.59 eV below the conduction-band bottom. It takes more than one electron at once (negative U), and there the charge 0 lies 1.58 eV higher.", "Counting from the valence-band top, the study from r²SCAN's energies, in HSE06's gap of 6.3 eV, has (+1/−1) at 4.02 eV. That puts (+1/−1) 2.27 eV below HSE06's conduction-band bottom.", "At a charge of +1, it has 1 O at 0.98 Å. At a charge of −1, it has 3 La at 2.47 to 2.64 Å, 7 O at 2.56 to 2.88 Å and 2 Si at 2.81 to 2.98 Å.", "Much of the conduction-band bottom lies on La, whose 4f levels r²SCAN misplaces, so the defect's levels are less sure than usual.", "The remaining notes are on the crystal's structure and ground state.", "The crystal lies 23 meV per atom above another structure of this formula, one from the Materials Project in space group P2_1/c."]}, "run_times": {"this_property": ["Our DFT code, r²SCAN DFPT permittivity and Born charges with their ground state (32 atoms, 24 k-points, further k-points of its own for the field's response): 19 s on 16 vCPUs (AMD EPYC).", "Our DFT code, RPA@r²SCAN dielectric matrix at one q-point with its ground state (32 atoms, 3 k-points, 2,059 empty bands, 150 eV screening cutoff): 2.0 min on 16 vCPUs (AMD EPYC).", "Our DFT code, DD-RSH-CAM single point (32 atoms, 12 k-points): 1.8 min on 16 vCPUs (AMD EPYC).", "Our DFT code, DD-RSH-CAM's screened stand-in single point with band energies (32 atoms, 12 k-points, bands at 1 k-point): 4.1 min on 16 vCPUs (AMD EPYC).", "Our DFT code, r²SCAN single point (32 atoms, 24 k-points): 18 s on 4 vCPUs (AMD EPYC).", "Our DFT code, HSE06 single point with band energies (32 atoms, 12 k-points, bands at 1 k-point): 3.1 min on 16 vCPUs (AMD EPYC).", "Our DFT code, r²SCAN single point with band energies (32 atoms, 45 k-points, bands at 4 k-points): 12 s on 16 vCPUs (AMD EPYC).", "Our DFT code, r²SCAN DFPT Γ-point phonons, permittivity and Born charges with their ground state (32 atoms, 24 k-points, further k-points of its own for the field's response): 1.7 min on 16 vCPUs (AMD EPYC).", "pydefect, finite-size charge corrections, 21 runs: 2 to 5 s each on 4 vCPUs (AMD EPYC), summing to 56 s.", "Its runs, timed or not, include those on the perfect crystal, and the semilocal search for the defect's structures."]}}